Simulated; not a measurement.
{"material": "amorphous Ga₀.₉Hf₀.₁O₁.₅₅ on GaN", "family": "amorphous insulators on GaN and silicon carbide", "design": {"channel": "GaN", "host": "Ga", "guest": "Hf", "share": 0.1, "nitrogen": 0}, "what": "one periodic stack of amorphous Ga₀.₉Hf₀.₁O₁.₅₅ and GaN(0001), with two interfaces", "formula": "Ga164Hf5H18N120O85", "method": "Quenched from the melt with the learned potential PET-MAD, and partly relaxed in r²SCAN with the channel's inner planes held. The barriers use this stack's line-up, HSE06 edges for the channel, and dielectric-dependent PBE0 edges for the vibrating glass. The channel is two mirrored halves, whose backs are capped with hydrogen and face each other across a gap.", "check_against_measurements": {"summary": "Barriers for holes were compared with 18 photoemission values from three groups, mostly of simple oxides on GaN. A change of insulator within one group's values was 0.63 eV off, against 1.03 eV for predicting no change, but among the metal oxides alone it was hardly better than predicting no change. Barriers for electrons failed the same check (1.6 eV off, no better than no change), and oxynitrides, the interface's own dipole and the other properties are unchecked.", "properties": {"barrier for holes": {"bar": "missed, with an error in a change of 0.63 eV, where 0.5 was allowed and predicting no change gives 1.03", "least_change_taken_as_resolved": "0.65 eV"}}, "failed": {"barrier for electrons": "an error in a change of 1.63 eV, against a bar of 0.50 and 1.60 for predicting no change"}}, "known_limit": "Against 12 measured cases on GaN and SiC, ten of this method's conduction edges were within about 0.8 eV, as often high as low. MgO's was about 3 eV too low, and that of an oxide of Al and Ti 1.5 eV too high. So a change in the barrier for electrons between insulators was no better than predicting none.", "caveats": ["By our own rule, a cell is partly crystallised if its cations' strongest Bragg peak is over half a perfect crystal's. Glassy ones have 0.15 to 0.4 of it, and some lie between.", "The hybrid's gaps of these glasses can miss those of real films by about 2 eV either way. Silica's is 9.9 eV against a measured 8.9 (Afanas'ev and Stesmans, 2000), and MgO's barriers on GaN are 2.3 eV for holes and 0.1 for electrons, against a measured 1.2 and 2.8 (Supardan and colleagues, 2019)."], "against_photoemission": "This very pair wasn't compared. In the check's Ga₂O₃ on GaN, the insulator's conduction edge over the channel's valence edge is 0.38 eV below one group's measured value, and the barrier for holes is within 0.1 eV of one group's measured value. This design may miss by another amount.", "quench_ps": 14.1, "partly_crystallised": false, "strongest_bragg_peak_of_the_cations": 0.364, "barriers_ev": {"electrons": 0.564, "holes": 1.154}, "r2scan_gap_at_one_k_point_ev": 2.17, "largest_force_left_ev_angstrom": 0.09, "structure_from_learned_potential": {"lattice_angstrom": [[9.567, 5.524, 0.0], [-9.567, 5.524, 0.0], [0.0, 0.0, 45.77]], "sites_fractional": [["Ga", 0.0016, 0.4969, 0.6129], ["Ga", 0.1681, 0.8395, 0.6131], ["Ga", 0.9958, 0.9978, 0.6134], ["Ga", 0.1623, 0.3302, 0.6143], ["Ga", 0.3288, 0.6628, 0.6139], ["Ga", 0.3293, 0.1641, 0.6148], ["Ga", 0.4984, 0.4994, 0.6165], ["Ga", 0.6679, 0.8329, 0.6119], ["Ga", 0.4984, 0.9966, 0.6115], ["Ga", 0.6606, 0.325, 0.6137], ["Ga", 0.8351, 0.6602, 0.6113], ["Ga", 0.8298, 0.1642, 0.6106], ["N", 0.1659, 0.669, 0.5994], ["N", 0.3335, 0.0007, 0.5986], ["N", 0.1637, 0.1653, 0.5996], ["N", 0.3324, 0.4968, 0.6007], ["N", 0.497, 0.8277, 0.5989], ["N", 0.4972, 0.3334, 0.6006], ["N", 0.6663, 0.662, 0.6001], ["N", 0.8319, 0.9971, 0.5978], ["N", 0.6623, 0.1641, 0.598], ["N", 0.8307, 0.4899, 0.5989], ["N", 0.9973, 0.8318, 0.5988], ["N", 0.0001, 0.333, 0.5982], ["Ga", 0.1669, 0.6674, 0.5567], ["Ga", 0.3332, 0.0004, 0.5563], ["Ga", 0.1665, 0.1668, 0.557], ["Ga", 0.3335, 0.4993, 0.5573], ["Ga", 0.4993, 0.8324, 0.5564], ["Ga", 0.4993, 0.3335, 0.5574], ["Ga", 0.6659, 0.6653, 0.5568], ["Ga", 0.8336, 0.9994, 0.5558], ["Ga", 0.666, 0.1668, 0.5559], ["Ga", 0.833, 0.4977, 0.5563], ["Ga", 1.0, 0.8337, 0.5563], ["Ga", 0.0008, 0.3338, 0.5561], ["N", 0.0, 0.5, 0.5423], ["N", 0.1667, 0.8333, 0.5423], ["N", 0.0, 0.0, 0.5423], ["N", 0.1667, 0.3333, 0.5423], ["N", 0.3333, 0.6667, 0.5423], ["N", 0.3333, 0.1667, 0.5423], ["N", 0.5, 0.5, 0.5423], ["N", 0.6667, 0.8333, 0.5423], ["N", 0.5, 0.0, 0.5423], ["N", 0.6667, 0.3333, 0.5423], ["N", 0.8333, 0.6667, 0.5423], ["N", 0.8333, 0.1667, 0.5423], ["Ga", 0.0, 0.5, 0.4995], ["Ga", 0.1667, 0.8333, 0.4995], ["Ga", 0.0, 0.0, 0.4995], ["Ga", 0.1667, 0.3333, 0.4995], ["Ga", 0.3333, 0.6667, 0.4995], ["Ga", 0.3333, 0.1667, 0.4995], ["Ga", 0.5, 0.5, 0.4995], ["Ga", 0.6667, 0.8333, 0.4995], ["Ga", 0.5, 0.0, 0.4995], ["Ga", 0.6667, 0.3333, 0.4995], ["Ga", 0.8333, 0.6667, 0.4995], ["Ga", 0.8333, 0.1667, 0.4995], ["N", 0.1667, 0.6667, 0.4855], ["N", 0.3333, 1.0, 0.4855], ["N", 0.1667, 0.1667, 0.4855], ["N", 0.3333, 0.5, 0.4855], ["N", 0.5, 0.8333, 0.4855], ["N", 0.5, 0.3333, 0.4855], ["N", 0.6667, 0.6667, 0.4855], ["N", 0.8333, 1.0, 0.4855], ["N", 0.6667, 0.1667, 0.4855], ["N", 0.8333, 0.5, 0.4855], ["N", 0.0, 0.8333, 0.4855], ["N", 1.0, 0.3333, 0.4855], ["Ga", 0.1667, 0.6667, 0.4428], ["Ga", 0.3333, 1.0, 0.4428], ["Ga", 0.1667, 0.1667, 0.4428], ["Ga", 0.3333, 0.5, 0.4428], ["Ga", 0.5, 0.8333, 0.4428], ["Ga", 0.5, 0.3333, 0.4428], ["Ga", 0.6667, 0.6667, 0.4428], ["Ga", 0.8333, 1.0, 0.4428], ["Ga", 0.6667, 0.1667, 0.4428], ["Ga", 0.8333, 0.5, 0.4428], ["Ga", 0.0, 0.8333, 0.4428], ["Ga", 1.0, 0.3333, 0.4428], ["N", 0.0, 0.5, 0.4288], ["N", 0.1667, 0.8333, 0.4288], ["N", 0.0, 0.0, 0.4288], ["N", 0.1667, 0.3333, 0.4288], ["N", 0.3333, 0.6667, 0.4288], ["N", 0.3333, 0.1667, 0.4288], ["N", 0.5, 0.5, 0.4288], ["N", 0.6667, 0.8333, 0.4288], ["N", 0.5, 0.0, 0.4288], ["N", 0.6667, 0.3333, 0.4288], ["N", 0.8333, 0.6667, 0.4288], ["N", 0.8333, 0.1667, 0.4288], ["Ga", 0.0, 0.5, 0.386], ["Ga", 0.1667, 0.8333, 0.386], ["Ga", 0.0, 0.0, 0.386], ["Ga", 0.1667, 0.3333, 0.386], ["Ga", 0.3333, 0.6667, 0.386], ["Ga", 0.3333, 0.1667, 0.386], ["Ga", 0.5, 0.5, 0.386], ["Ga", 0.6667, 0.8333, 0.386], ["Ga", 0.5, 0.0, 0.386], ["Ga", 0.6667, 0.3333, 0.386], ["Ga", 0.8333, 0.6667, 0.386], ["Ga", 0.8333, 0.1667, 0.386], ["N", 0.1667, 0.6667, 0.3721], ["N", 0.3333, 1.0, 0.3721], ["N", 0.1667, 0.1667, 0.3721], ["N", 0.3333, 0.5, 0.3721], ["N", 0.5, 0.8333, 0.3721], ["N", 0.5, 0.3333, 0.3721], ["N", 0.6667, 0.6667, 0.3721], ["N", 0.8333, 1.0, 0.3721], ["N", 0.6667, 0.1667, 0.3721], ["N", 0.8333, 0.5, 0.3721], ["N", 0.0, 0.8333, 0.3721], ["N", 1.0, 0.3333, 0.3721], ["H", 0.3333, 1.0, 0.3498], ["H", 0.1667, 0.1667, 0.3498], ["H", 0.3333, 0.5, 0.3498], ["H", 0.5, 0.8333, 0.3498], ["H", 0.6667, 0.6667, 0.3498], ["H", 0.6667, 0.1667, 0.3498], ["H", 0.8333, 0.5, 0.3498], ["H", 0.0, 0.8333, 0.3498], ["H", 1.0, 0.3333, 0.3498], ["Ga", 0.0031, 0.498, 0.001], ["Ga", 0.1705, 0.8346, 0.998], ["Ga", 0.0008, 0.9978, 0.9994], ["Ga", 0.1651, 0.3289, 0.0013], ["Ga", 0.3307, 0.6619, 0.9993], ["Ga", 0.3362, 0.1675, 0.0016], ["Ga", 0.4982, 0.4972, 0.9992], ["Ga", 0.6661, 0.8267, 0.9974], ["Ga", 0.5016, 0.9996, 0.0003], ["Ga", 0.6712, 0.3335, 0.0003], ["Ga", 0.8327, 0.6671, 0.0026], ["Ga", 0.8336, 0.1614, 0.003], ["N", 0.1682, 0.6683, 0.0134], ["N", 0.334, 0.9993, 0.014], ["N", 0.1668, 0.164, 0.0146], ["N", 0.3313, 0.497, 0.0141], ["N", 0.5001, 0.8293, 0.0124], ["N", 0.5045, 0.3344, 0.0136], ["N", 0.6628, 0.6622, 0.0144], ["N", 0.8308, 0.9915, 0.0141], ["N", 0.6682, 0.1669, 0.0148], ["N", 0.8363, 0.4998, 0.0143], ["N", 0.0044, 0.8333, 0.0135], ["N", 0.0005, 0.331, 0.0148], ["Ga", 0.1674, 0.6677, 0.0564], ["Ga", 0.3332, 0.9995, 0.0566], ["Ga", 0.1663, 0.1661, 0.0569], ["Ga", 0.3334, 0.5, 0.0566], ["Ga", 0.5006, 0.8326, 0.0558], ["Ga", 0.5011, 0.3342, 0.0566], ["Ga", 0.6655, 0.6663, 0.0567], ["Ga", 0.8326, 0.9975, 0.0566], ["Ga", 0.6665, 0.1668, 0.0571], ["Ga", 0.8337, 0.4997, 0.0569], ["Ga", 0.0017, 0.8341, 0.0564], ["Ga", 0.0004, 0.3334, 0.0573], ["N", 0.0, 0.5, 0.0707], ["N", 0.1667, 0.8333, 0.0707], ["N", 0.0, 0.0, 0.0707], ["N", 0.1667, 0.3333, 0.0707], ["N", 0.3333, 0.6667, 0.0707], ["N", 0.3333, 0.1667, 0.0707], ["N", 0.5, 0.5, 0.0707], ["N", 0.6667, 0.8333, 0.0707], ["N", 0.5, 0.0, 0.0707], ["N", 0.6667, 0.3333, 0.0707], ["N", 0.8333, 0.6667, 0.0707], ["N", 0.8333, 0.1667, 0.0707], ["Ga", 0.0, 0.5, 0.1135], ["Ga", 0.1667, 0.8333, 0.1135], ["Ga", 0.0, 0.0, 0.1135], ["Ga", 0.1667, 0.3333, 0.1135], ["Ga", 0.3333, 0.6667, 0.1135], ["Ga", 0.3333, 0.1667, 0.1135], ["Ga", 0.5, 0.5, 0.1135], ["Ga", 0.6667, 0.8333, 0.1135], ["Ga", 0.5, 0.0, 0.1135], ["Ga", 0.6667, 0.3333, 0.1135], ["Ga", 0.8333, 0.6667, 0.1135], ["Ga", 0.8333, 0.1667, 0.1135], ["N", 0.1667, 0.6667, 0.1275], ["N", 0.3333, 1.0, 0.1275], ["N", 0.1667, 0.1667, 0.1275], ["N", 0.3333, 0.5, 0.1275], ["N", 0.5, 0.8333, 0.1275], ["N", 0.5, 0.3333, 0.1275], ["N", 0.6667, 0.6667, 0.1275], ["N", 0.8333, 1.0, 0.1275], ["N", 0.6667, 0.1667, 0.1275], ["N", 0.8333, 0.5, 0.1275], ["N", 0.0, 0.8333, 0.1275], ["N", 1.0, 0.3333, 0.1275], ["Ga", 0.1667, 0.6667, 0.1702], ["Ga", 0.3333, 1.0, 0.1702], ["Ga", 0.1667, 0.1667, 0.1702], ["Ga", 0.3333, 0.5, 0.1702], ["Ga", 0.5, 0.8333, 0.1702], ["Ga", 0.5, 0.3333, 0.1702], ["Ga", 0.6667, 0.6667, 0.1702], ["Ga", 0.8333, 1.0, 0.1702], ["Ga", 0.6667, 0.1667, 0.1702], ["Ga", 0.8333, 0.5, 0.1702], ["Ga", 0.0, 0.8333, 0.1702], ["Ga", 1.0, 0.3333, 0.1702], ["N", 0.0, 0.5, 0.1842], ["N", 0.1667, 0.8333, 0.1842], ["N", 0.0, 0.0, 0.1842], ["N", 0.1667, 0.3333, 0.1842], ["N", 0.3333, 0.6667, 0.1842], ["N", 0.3333, 0.1667, 0.1842], ["N", 0.5, 0.5, 0.1842], ["N", 0.6667, 0.8333, 0.1842], ["N", 0.5, 0.0, 0.1842], ["N", 0.6667, 0.3333, 0.1842], ["N", 0.8333, 0.6667, 0.1842], ["N", 0.8333, 0.1667, 0.1842], ["Ga", 0.0, 0.5, 0.227], ["Ga", 0.1667, 0.8333, 0.227], ["Ga", 0.0, 0.0, 0.227], ["Ga", 0.1667, 0.3333, 0.227], ["Ga", 0.3333, 0.6667, 0.227], ["Ga", 0.3333, 0.1667, 0.227], ["Ga", 0.5, 0.5, 0.227], ["Ga", 0.6667, 0.8333, 0.227], ["Ga", 0.5, 0.0, 0.227], ["Ga", 0.6667, 0.3333, 0.227], ["Ga", 0.8333, 0.6667, 0.227], ["Ga", 0.8333, 0.1667, 0.227], ["N", 0.1667, 0.6667, 0.241], ["N", 0.3333, 1.0, 0.241], ["N", 0.1667, 0.1667, 0.241], ["N", 0.3333, 0.5, 0.241], ["N", 0.5, 0.8333, 0.241], ["N", 0.5, 0.3333, 0.241], ["N", 0.6667, 0.6667, 0.241], ["N", 0.8333, 1.0, 0.241], ["N", 0.6667, 0.1667, 0.241], ["N", 0.8333, 0.5, 0.241], ["N", 0.0, 0.8333, 0.241], ["N", 1.0, 0.3333, 0.241], ["H", 0.3333, 1.0, 0.2632], ["H", 0.1667, 0.1667, 0.2632], ["H", 0.3333, 0.5, 0.2632], ["H", 0.5, 0.8333, 0.2632], ["H", 0.6667, 0.6667, 0.2632], ["H", 0.6667, 0.1667, 0.2632], ["H", 0.8333, 0.5, 0.2632], ["H", 0.0, 0.8333, 0.2632], ["H", 1.0, 0.3333, 0.2632], ["O", 0.8585, 0.9793, 0.9149], ["O", 0.7958, 0.9002, 0.8011], ["O", 0.6511, 0.6124, 0.7732], ["O", 0.9614, 0.1541, 0.7554], ["O", 0.2158, 0.144, 0.9126], ["O", 0.8674, 0.1795, 0.8079], ["Ga", 0.7434, 0.8154, 0.6864], ["O", 0.0056, 0.4995, 0.9602], ["O", 0.9752, 0.7873, 0.8071], ["O", 0.8497, 0.6203, 0.6507], ["Ga", 0.0196, 0.1955, 0.8338], ["O", 0.6548, 0.8855, 0.8615], ["O", 0.1303, 0.3102, 0.8035], ["O", 0.6338, 0.3073, 0.6555], ["Ga", 0.0108, 0.5948, 0.7732], ["Ga", 0.0284, 0.6776, 0.6678], ["Ga", 0.1869, 0.1246, 0.8719], ["O", 0.3401, 0.006, 0.7576], ["Ga", 0.4525, 0.5406, 0.695], ["O", 0.3302, 0.6566, 0.655], ["O", 0.7089, 0.3399, 0.9591], ["O", 0.3608, 0.9781, 0.9122], ["Ga", 0.6528, 0.2285, 0.7848], ["O", 0.149, 0.8517, 0.6535], ["O", 0.1028, 0.7875, 0.8649], ["Ga", 0.4479, 0.8797, 0.7837], ["O", 0.3537, 0.487, 0.7712], ["Ga", 0.336, 0.4506, 0.8732], ["O", 0.4341, 0.9189, 0.8637], ["O", 0.1257, 0.934, 0.7124], ["O", 0.6919, 0.1489, 0.9072], ["O", 0.8901, 0.1525, 0.8641], ["Ga", 0.8567, 0.5185, 0.9466], ["O", 0.2839, 0.2393, 0.7463], ["O", 0.2815, 0.5154, 0.7081], ["O", 0.6213, 0.6452, 0.9086], ["O", 0.1129, 0.1463, 0.6999], ["Hf", 0.2778, 0.8701, 0.7235], ["O", 0.3109, 0.0934, 0.851], ["O", 0.3108, 0.6423, 0.9583], ["O", 0.8245, 0.1443, 0.9628], ["Ga", 0.1399, 0.4741, 0.9345], ["Ga", 0.8411, 0.9701, 0.8748], ["O", 0.3654, 0.6135, 0.859], ["O", 0.3204, 0.1456, 0.6541], ["Ga", 0.4801, 0.6383, 0.9361], ["O", 0.484, 0.7481, 0.802], ["O", 0.9677, 0.485, 0.8061], ["Ga", 0.4975, 0.561, 0.7987], ["O", 0.1603, 0.6308, 0.9111], ["Ga", 0.9502, 0.793, 0.847], ["O", 0.9969, 0.2993, 0.9179], ["O", 0.3385, 0.7579, 0.7525], ["O", 0.8594, 0.5999, 0.7552], ["O", 0.6674, 0.3449, 0.8159], ["Ga", 0.9642, 0.7517, 0.7265], ["Ga", 0.2658, 0.0331, 0.9366], ["O", 0.1851, 0.284, 0.8611], ["O", 0.8299, 0.1615, 0.6494], ["O", 0.8272, 0.658, 0.9625], ["O", 0.139, 0.3312, 0.6546], ["Ga", 0.8289, 0.7641, 0.7821], ["Ga", 0.6384, 0.8203, 0.8243], ["Ga", 0.161, 0.0312, 0.6745], ["Ga", 0.667, 0.4888, 0.7463], ["Ga", 0.8668, 0.267, 0.8888], ["Ga", 0.4964, 0.2926, 0.8409], ["O", 0.3387, 0.1865, 0.961], ["O", 0.0893, 0.49, 0.7578], ["Ga", 0.9637, 0.1343, 0.9406], ["O", 0.6559, 0.8312, 0.652], ["O", 0.111, 0.7766, 0.7583], ["O", 0.4219, 0.3599, 0.811], ["O", 0.6227, 0.647, 0.8311], ["O", 0.398, 0.0931, 0.7044], ["Ga", 0.5164, 0.0821, 0.8867], ["O", 0.9852, 0.3351, 0.7005], ["O", 0.0131, 0.0121, 0.8521], ["O", 0.8028, 0.9903, 0.7021], ["O", 0.9207, 0.8713, 0.7496], ["O", 0.2731, 0.8591, 0.8088], ["Ga", 0.9882, 0.329, 0.782], ["Ga", 0.0158, 0.6184, 0.8872], ["Ga", 0.6627, 0.5997, 0.8684], ["O", 0.8852, 0.6189, 0.9128], ["O", 0.4603, 0.4812, 0.9592], ["O", 0.9945, 0.0063, 0.654], ["Ga", 0.3092, 0.7949, 0.9317], ["O", 0.5136, 0.0213, 0.961], ["Ga", 0.278, 0.5684, 0.7485], ["O", 0.0385, 0.5259, 0.6537], ["O", 0.4924, 0.4256, 0.8692], ["O", 0.6756, 0.1538, 0.7048], ["O", 0.7731, 0.4394, 0.7099], ["Ga", 0.6394, 0.9802, 0.7188], ["O", 0.558, 0.0543, 0.7995], ["O", 0.8135, 0.7052, 0.6989], ["O", 0.0835, 0.6877, 0.7059], ["O", 0.5518, 0.4651, 0.7131], ["O", 0.5729, 0.3014, 0.7579], ["O", 0.657, 0.7781, 0.9577], ["Ga", 0.8016, 0.0443, 0.7784], ["Hf", 0.8023, 0.7751, 0.9283], ["Ga", 0.4692, 0.7795, 0.8758], ["O", 0.5862, 0.2432, 0.868], ["Ga", 0.1495, 0.4775, 0.6773], ["O", 0.9252, 0.4352, 0.8698], ["Ga", 0.8291, 0.3152, 0.7199], ["O", 0.8322, 0.7906, 0.8781], ["O", 0.5221, 0.5091, 0.6584], ["Ga", 0.5359, 0.1327, 0.6766], ["Ga", 0.41, 0.1815, 0.7391], ["O", 0.3078, 0.46, 0.9149], ["O", 0.147, 0.0706, 0.7857], ["Hf", 0.0759, 0.0744, 0.741], ["O", 0.455, 0.8891, 0.7034], ["Ga", 0.2692, 0.2847, 0.7859], ["Ga", 0.6778, 0.1587, 0.9469], ["Hf", 0.9591, 0.1617, 0.6776], ["Ga", 0.3062, 0.3197, 0.9404], ["O", 0.8211, 0.591, 0.8526], ["Ga", 0.4867, 0.8135, 0.6694], ["O", 0.2035, 0.8593, 0.9568], ["O", 0.5019, 0.9847, 0.6517], ["Hf", 0.689, 0.4907, 0.6782], ["O", 0.5596, 0.7304, 0.7007], ["O", 0.6395, 0.9525, 0.7572], ["O", 0.9936, 0.9964, 0.9594], ["O", 0.1478, 0.3116, 0.9601], ["Ga", 0.2798, 0.9088, 0.8467], ["O", 0.4619, 0.7817, 0.9158], ["Ga", 0.1728, 0.919, 0.7869], ["Ga", 0.8352, 0.449, 0.8346], ["O", 0.8144, 0.2889, 0.7607]]}, "structure_after_r2scan": {"lattice_angstrom": [[9.567, 5.524, 0.0], [-9.567, 5.524, 0.0], [0.0, 0.0, 45.77]], "sites_fractional": [["Ga", 0.0024, 0.4997, 0.613], ["Ga", 0.1685, 0.8417, 0.6129], ["Ga", 0.9963, 0.0004, 0.6134], ["Ga", 0.1628, 0.3327, 0.6143], ["Ga", 0.3301, 0.6658, 0.6138], ["Ga", 0.3298, 0.1667, 0.6146], ["Ga", 0.4987, 0.5015, 0.6164], ["Ga", 0.6685, 0.8352, 0.6119], ["Ga", 0.499, 0.9994, 0.6115], ["Ga", 0.6616, 0.3278, 0.6137], ["Ga", 0.8358, 0.6631, 0.6112], ["Ga", 0.8306, 0.1666, 0.6106], ["N", 0.1668, 0.6712, 0.5994], ["N", 0.3341, 0.0031, 0.5985], ["N", 0.164, 0.1678, 0.5996], ["N", 0.333, 0.4993, 0.6008], ["N", 0.498, 0.8307, 0.5989], ["N", 0.4981, 0.3357, 0.6006], ["N", 0.6667, 0.6643, 0.6002], ["N", 0.8324, 0.9995, 0.5978], ["N", 0.663, 0.1666, 0.5981], ["N", 0.8316, 0.4926, 0.599], ["N", 0.9979, 0.8343, 0.5988], ["N", 0.0009, 0.3357, 0.5983], ["Ga", 0.167, 0.6677, 0.5567], ["Ga", 0.3333, 0.0007, 0.5563], ["Ga", 0.1665, 0.1671, 0.557], ["Ga", 0.3335, 0.4995, 0.5573], ["Ga", 0.4994, 0.8328, 0.5564], ["Ga", 0.4994, 0.3338, 0.5574], ["Ga", 0.666, 0.6656, 0.5569], ["Ga", 0.8338, 0.9998, 0.5559], ["Ga", 0.6661, 0.1671, 0.5559], ["Ga", 0.8331, 0.4979, 0.5564], ["Ga", 1.0, 0.834, 0.5563], ["Ga", 0.0009, 0.3342, 0.5562], ["N", 0.0, 0.5, 0.5423], ["N", 0.1667, 0.8333, 0.5423], ["N", 0.0, 0.0, 0.5423], ["N", 0.1667, 0.3333, 0.5423], ["N", 0.3333, 0.6667, 0.5423], ["N", 0.3333, 0.1667, 0.5423], ["N", 0.5, 0.5, 0.5423], ["N", 0.6667, 0.8333, 0.5423], ["N", 0.5, 0.0, 0.5423], ["N", 0.6667, 0.3333, 0.5423], ["N", 0.8333, 0.6667, 0.5423], ["N", 0.8333, 0.1667, 0.5423], ["Ga", 0.0, 0.5, 0.4995], ["Ga", 0.1667, 0.8333, 0.4995], ["Ga", 0.0, 0.0, 0.4995], ["Ga", 0.1667, 0.3333, 0.4995], ["Ga", 0.3333, 0.6667, 0.4995], ["Ga", 0.3333, 0.1667, 0.4995], ["Ga", 0.5, 0.5, 0.4995], ["Ga", 0.6667, 0.8333, 0.4995], ["Ga", 0.5, 0.0, 0.4995], ["Ga", 0.6667, 0.3333, 0.4995], ["Ga", 0.8333, 0.6667, 0.4995], ["Ga", 0.8333, 0.1667, 0.4995], ["N", 0.1667, 0.6667, 0.4855], ["N", 0.3333, 1.0, 0.4855], ["N", 0.1667, 0.1667, 0.4855], ["N", 0.3333, 0.5, 0.4855], ["N", 0.5, 0.8333, 0.4855], ["N", 0.5, 0.3333, 0.4855], ["N", 0.6667, 0.6667, 0.4855], ["N", 0.8333, 1.0, 0.4855], ["N", 0.6667, 0.1667, 0.4855], ["N", 0.8333, 0.5, 0.4855], ["N", 0.0, 0.8333, 0.4855], ["N", 1.0, 0.3333, 0.4855], ["Ga", 0.1667, 0.6667, 0.4428], ["Ga", 0.3333, 1.0, 0.4428], ["Ga", 0.1667, 0.1667, 0.4428], ["Ga", 0.3333, 0.5, 0.4428], ["Ga", 0.5, 0.8333, 0.4428], ["Ga", 0.5, 0.3333, 0.4428], ["Ga", 0.6667, 0.6667, 0.4428], ["Ga", 0.8333, 1.0, 0.4428], ["Ga", 0.6667, 0.1667, 0.4428], ["Ga", 0.8333, 0.5, 0.4428], ["Ga", 0.0, 0.8333, 0.4428], ["Ga", 1.0, 0.3333, 0.4428], ["N", 0.0, 0.5, 0.4288], ["N", 0.1667, 0.8333, 0.4288], ["N", 0.0, 0.0, 0.4288], ["N", 0.1667, 0.3333, 0.4288], ["N", 0.3333, 0.6667, 0.4288], ["N", 0.3333, 0.1667, 0.4288], ["N", 0.5, 0.5, 0.4288], ["N", 0.6667, 0.8333, 0.4288], ["N", 0.5, 0.0, 0.4288], ["N", 0.6667, 0.3333, 0.4288], ["N", 0.8333, 0.6667, 0.4288], ["N", 0.8333, 0.1667, 0.4288], ["Ga", 0.0, 0.5, 0.386], ["Ga", 0.1667, 0.8333, 0.386], ["Ga", 0.0, 0.0, 0.386], ["Ga", 0.1667, 0.3333, 0.386], ["Ga", 0.3333, 0.6667, 0.386], ["Ga", 0.3333, 0.1667, 0.386], ["Ga", 0.5, 0.5, 0.386], ["Ga", 0.6667, 0.8333, 0.386], ["Ga", 0.5, 0.0, 0.386], ["Ga", 0.6667, 0.3333, 0.386], ["Ga", 0.8333, 0.6667, 0.386], ["Ga", 0.8333, 0.1667, 0.386], ["N", 0.1667, 0.6667, 0.3721], ["N", 0.3333, 1.0, 0.3721], ["N", 0.1667, 0.1667, 0.3721], ["N", 0.3333, 0.5, 0.3721], ["N", 0.5, 0.8333, 0.3721], ["N", 0.5, 0.3333, 0.3721], ["N", 0.6667, 0.6667, 0.3721], ["N", 0.8333, 1.0, 0.3721], ["N", 0.6667, 0.1667, 0.3721], ["N", 0.8333, 0.5, 0.3721], ["N", 0.0, 0.8333, 0.3721], ["N", 1.0, 0.3333, 0.3721], ["H", 0.3333, 1.0, 0.3498], ["H", 0.1667, 0.1667, 0.3498], ["H", 0.3333, 0.5, 0.3498], ["H", 0.5, 0.8333, 0.3498], ["H", 0.6667, 0.6667, 0.3498], ["H", 0.6667, 0.1667, 0.3498], ["H", 0.8333, 0.5, 0.3498], ["H", 0.0, 0.8333, 0.3498], ["H", 1.0, 0.3333, 0.3498], ["Ga", 0.0037, 0.5006, 0.0006], ["Ga", 0.1717, 0.8374, 0.9978], ["Ga", 0.0009, 0.9987, 0.9993], ["Ga", 0.1655, 0.3298, 0.0011], ["Ga", 0.3307, 0.6637, 0.999], ["Ga", 0.337, 0.1698, 0.0013], ["Ga", 0.499, 0.4999, 0.9989], ["Ga", 0.6669, 0.8293, 0.9974], ["Ga", 0.5028, 0.0019, 0.0001], ["Ga", 0.672, 0.3361, 0.9999], ["Ga", 0.8332, 0.6693, 0.0025], ["Ga", 0.8344, 0.1638, 0.0027], ["N", 0.1688, 0.6706, 0.0133], ["N", 0.3355, 0.0018, 0.0139], ["N", 0.1672, 0.1649, 0.0145], ["N", 0.3315, 0.4985, 0.0139], ["N", 0.5004, 0.831, 0.0123], ["N", 0.5055, 0.3369, 0.0135], ["N", 0.6635, 0.6645, 0.0143], ["N", 0.8317, 0.9942, 0.014], ["N", 0.6693, 0.1694, 0.0147], ["N", 0.837, 0.502, 0.0142], ["N", 0.0052, 0.835, 0.0135], ["N", 0.0015, 0.3336, 0.0145], ["Ga", 0.1674, 0.668, 0.0563], ["Ga", 0.3333, 0.9998, 0.0565], ["Ga", 0.1663, 0.1661, 0.0569], ["Ga", 0.3333, 0.5001, 0.0565], ["Ga", 0.5005, 0.8328, 0.0557], ["Ga", 0.5012, 0.3345, 0.0565], ["Ga", 0.6655, 0.6665, 0.0567], ["Ga", 0.8327, 0.9979, 0.0566], ["Ga", 0.6665, 0.1671, 0.057], ["Ga", 0.8337, 0.4999, 0.0568], ["Ga", 0.0018, 0.8343, 0.0564], ["Ga", 0.0006, 0.3337, 0.0571], ["N", 0.0, 0.5, 0.0707], ["N", 0.1667, 0.8333, 0.0707], ["N", 0.0, 0.0, 0.0707], ["N", 0.1667, 0.3333, 0.0707], ["N", 0.3333, 0.6667, 0.0707], ["N", 0.3333, 0.1667, 0.0707], ["N", 0.5, 0.5, 0.0707], ["N", 0.6667, 0.8333, 0.0707], ["N", 0.5, 0.0, 0.0707], ["N", 0.6667, 0.3333, 0.0707], ["N", 0.8333, 0.6667, 0.0707], ["N", 0.8333, 0.1667, 0.0707], ["Ga", 0.0, 0.5, 0.1135], ["Ga", 0.1667, 0.8333, 0.1135], ["Ga", 0.0, 0.0, 0.1135], ["Ga", 0.1667, 0.3333, 0.1135], ["Ga", 0.3333, 0.6667, 0.1135], ["Ga", 0.3333, 0.1667, 0.1135], ["Ga", 0.5, 0.5, 0.1135], ["Ga", 0.6667, 0.8333, 0.1135], ["Ga", 0.5, 0.0, 0.1135], ["Ga", 0.6667, 0.3333, 0.1135], ["Ga", 0.8333, 0.6667, 0.1135], ["Ga", 0.8333, 0.1667, 0.1135], ["N", 0.1667, 0.6667, 0.1275], ["N", 0.3333, 1.0, 0.1275], ["N", 0.1667, 0.1667, 0.1275], ["N", 0.3333, 0.5, 0.1275], ["N", 0.5, 0.8333, 0.1275], ["N", 0.5, 0.3333, 0.1275], ["N", 0.6667, 0.6667, 0.1275], ["N", 0.8333, 1.0, 0.1275], ["N", 0.6667, 0.1667, 0.1275], ["N", 0.8333, 0.5, 0.1275], ["N", 0.0, 0.8333, 0.1275], ["N", 1.0, 0.3333, 0.1275], ["Ga", 0.1667, 0.6667, 0.1702], ["Ga", 0.3333, 1.0, 0.1702], ["Ga", 0.1667, 0.1667, 0.1702], ["Ga", 0.3333, 0.5, 0.1702], ["Ga", 0.5, 0.8333, 0.1702], ["Ga", 0.5, 0.3333, 0.1702], ["Ga", 0.6667, 0.6667, 0.1702], ["Ga", 0.8333, 1.0, 0.1702], ["Ga", 0.6667, 0.1667, 0.1702], ["Ga", 0.8333, 0.5, 0.1702], ["Ga", 0.0, 0.8333, 0.1702], ["Ga", 1.0, 0.3333, 0.1702], ["N", 0.0, 0.5, 0.1842], ["N", 0.1667, 0.8333, 0.1842], ["N", 0.0, 0.0, 0.1842], ["N", 0.1667, 0.3333, 0.1842], ["N", 0.3333, 0.6667, 0.1842], ["N", 0.3333, 0.1667, 0.1842], ["N", 0.5, 0.5, 0.1842], ["N", 0.6667, 0.8333, 0.1842], ["N", 0.5, 0.0, 0.1842], ["N", 0.6667, 0.3333, 0.1842], ["N", 0.8333, 0.6667, 0.1842], ["N", 0.8333, 0.1667, 0.1842], ["Ga", 0.0, 0.5, 0.227], ["Ga", 0.1667, 0.8333, 0.227], ["Ga", 0.0, 0.0, 0.227], ["Ga", 0.1667, 0.3333, 0.227], ["Ga", 0.3333, 0.6667, 0.227], ["Ga", 0.3333, 0.1667, 0.227], ["Ga", 0.5, 0.5, 0.227], ["Ga", 0.6667, 0.8333, 0.227], ["Ga", 0.5, 0.0, 0.227], ["Ga", 0.6667, 0.3333, 0.227], ["Ga", 0.8333, 0.6667, 0.227], ["Ga", 0.8333, 0.1667, 0.227], ["N", 0.1667, 0.6667, 0.241], ["N", 0.3333, 1.0, 0.241], ["N", 0.1667, 0.1667, 0.241], ["N", 0.3333, 0.5, 0.241], ["N", 0.5, 0.8333, 0.241], ["N", 0.5, 0.3333, 0.241], ["N", 0.6667, 0.6667, 0.241], ["N", 0.8333, 1.0, 0.241], ["N", 0.6667, 0.1667, 0.241], ["N", 0.8333, 0.5, 0.241], ["N", 0.0, 0.8333, 0.241], ["N", 1.0, 0.3333, 0.241], ["H", 0.3333, 1.0, 0.2632], ["H", 0.1667, 0.1667, 0.2632], ["H", 0.3333, 0.5, 0.2632], ["H", 0.5, 0.8333, 0.2632], ["H", 0.6667, 0.6667, 0.2632], ["H", 0.6667, 0.1667, 0.2632], ["H", 0.8333, 0.5, 0.2632], ["H", 0.0, 0.8333, 0.2632], ["H", 1.0, 0.3333, 0.2632], ["O", 0.8678, 0.993, 0.9146], ["O", 0.799, 0.9126, 0.8009], ["O", 0.6551, 0.624, 0.7729], ["O", 0.9642, 0.1643, 0.7551], ["O", 0.2181, 0.1527, 0.9124], ["O", 0.8704, 0.1908, 0.8079], ["Ga", 0.7451, 0.8221, 0.6865], ["O", 0.0072, 0.5069, 0.9598], ["O", 0.9774, 0.7986, 0.807], ["O", 0.8502, 0.6257, 0.6508], ["Ga", 0.0229, 0.2059, 0.8335], ["O", 0.6598, 0.8973, 0.8616], ["O", 0.1331, 0.3209, 0.8033], ["O", 0.6351, 0.3135, 0.6555], ["Ga", 0.015, 0.6067, 0.7731], ["Ga", 0.0296, 0.6843, 0.6679], ["Ga", 0.1911, 0.1371, 0.8715], ["O", 0.3407, 0.0174, 0.7575], ["Ga", 0.4531, 0.5467, 0.6951], ["O", 0.3333, 0.6623, 0.6548], ["O", 0.7109, 0.3448, 0.9587], ["O", 0.3648, 0.9883, 0.9121], ["Ga", 0.6546, 0.2401, 0.7848], ["O", 0.1489, 0.8571, 0.653], ["O", 0.1073, 0.7999, 0.8647], ["Ga", 0.4509, 0.8911, 0.7841], ["O", 0.3574, 0.4994, 0.7714], ["Ga", 0.3403, 0.4631, 0.8733], ["O", 0.4391, 0.9316, 0.8635], ["O", 0.1275, 0.9429, 0.7121], ["O", 0.6958, 0.1595, 0.9068], ["O", 0.8936, 0.1656, 0.864], ["Ga", 0.8575, 0.5252, 0.946], ["O", 0.2862, 0.2507, 0.746], ["O", 0.2829, 0.5244, 0.7082], ["O", 0.6282, 0.6576, 0.9087], ["O", 0.1143, 0.1551, 0.6998], ["Hf", 0.2804, 0.8807, 0.7235], ["O", 0.3153, 0.1055, 0.8507], ["O", 0.3104, 0.6472, 0.9581], ["O", 0.8281, 0.1508, 0.9625], ["Ga", 0.1447, 0.4876, 0.9337], ["Ga", 0.8465, 0.9834, 0.8746], ["O", 0.3702, 0.6264, 0.8594], ["O", 0.3204, 0.1509, 0.6539], ["Ga", 0.4858, 0.6461, 0.9355], ["O", 0.4869, 0.7603, 0.8025], ["O", 0.9697, 0.4958, 0.806], ["Ga", 0.5026, 0.5718, 0.7986], ["O", 0.1652, 0.6436, 0.9107], ["Ga", 0.9533, 0.8028, 0.8468], ["O", 0.002, 0.3123, 0.9179], ["O", 0.3417, 0.7694, 0.7528], ["O", 0.8631, 0.6086, 0.7548], ["O", 0.6706, 0.3565, 0.8161], ["Ga", 0.967, 0.761, 0.7264], ["Ga", 0.2672, 0.0405, 0.9363], ["O", 0.1907, 0.2971, 0.8608], ["O", 0.8303, 0.1674, 0.6494], ["O", 0.8271, 0.6627, 0.9624], ["O", 0.1386, 0.3366, 0.6546], ["Ga", 0.8318, 0.7766, 0.7821], ["Ga", 0.6426, 0.8324, 0.8243], ["Ga", 0.1614, 0.0395, 0.6745], ["Ga", 0.6711, 0.4993, 0.7461], ["Ga", 0.8719, 0.2796, 0.8889], ["Ga", 0.501, 0.306, 0.8409], ["O", 0.3412, 0.1925, 0.9609], ["O", 0.0928, 0.5012, 0.7579], ["Ga", 0.9707, 0.145, 0.9406], ["O", 0.6587, 0.8385, 0.6519], ["O", 0.1139, 0.7882, 0.7582], ["O", 0.426, 0.3716, 0.8108], ["O", 0.6286, 0.6597, 0.8309], ["O", 0.4018, 0.1021, 0.7045], ["Ga", 0.5204, 0.0945, 0.8864], ["O", 0.9855, 0.3424, 0.7005], ["O", 0.0176, 0.0271, 0.8515], ["O", 0.803, 0.9965, 0.7024], ["O", 0.9237, 0.8811, 0.7494], ["O", 0.2755, 0.8696, 0.8088], ["Ga", 0.9908, 0.3417, 0.7823], ["Ga", 0.0205, 0.6316, 0.887], ["Ga", 0.6677, 0.613, 0.8685], ["O", 0.8924, 0.6328, 0.913], ["O", 0.4628, 0.4875, 0.959], ["O", 0.9943, 0.0126, 0.6539], ["Ga", 0.3141, 0.805, 0.9315], ["O", 0.5172, 0.0247, 0.9608], ["Ga", 0.2817, 0.5803, 0.7486], ["O", 0.0409, 0.5331, 0.6537], ["O", 0.4968, 0.4392, 0.8689], ["O", 0.6783, 0.1605, 0.7047], ["O", 0.7735, 0.446, 0.7097], ["Ga", 0.6397, 0.9867, 0.719], ["O", 0.5563, 0.067, 0.7996], ["O", 0.8157, 0.7126, 0.6989], ["O", 0.0874, 0.6971, 0.7059], ["O", 0.5532, 0.4728, 0.7133], ["O", 0.5754, 0.3123, 0.7579], ["O", 0.6601, 0.786, 0.9575], ["Ga", 0.8052, 0.057, 0.7782], ["Hf", 0.8104, 0.7887, 0.9288], ["Ga", 0.4749, 0.7929, 0.8759], ["O", 0.5896, 0.2569, 0.8685], ["Ga", 0.1494, 0.4826, 0.6776], ["O", 0.9301, 0.4478, 0.87], ["Ga", 0.8297, 0.3227, 0.7201], ["O", 0.8378, 0.8037, 0.8779], ["O", 0.5225, 0.5141, 0.6583], ["Ga", 0.5388, 0.1393, 0.6766], ["Ga", 0.4126, 0.1929, 0.739], ["O", 0.311, 0.4696, 0.9151], ["O", 0.1512, 0.0827, 0.7856], ["Hf", 0.0787, 0.085, 0.7411], ["O", 0.4558, 0.8955, 0.7034], ["Ga", 0.2729, 0.2973, 0.7856], ["Ga", 0.6802, 0.1637, 0.9465], ["Hf", 0.9582, 0.168, 0.6778], ["Ga", 0.3093, 0.3269, 0.9401], ["O", 0.8252, 0.6019, 0.8527], ["Ga", 0.4886, 0.8194, 0.6695], ["O", 0.2065, 0.8669, 0.9567], ["O", 0.5036, 0.9907, 0.6517], ["Hf", 0.6894, 0.497, 0.6781], ["O", 0.5609, 0.7364, 0.7006], ["O", 0.6414, 0.9655, 0.7577], ["O", 0.991, 0.9961, 0.9592], ["O", 0.1483, 0.31, 0.96], ["Ga", 0.2844, 0.9212, 0.8466], ["O", 0.4657, 0.7905, 0.916], ["Ga", 0.1777, 0.9316, 0.7867], ["Ga", 0.8385, 0.4595, 0.8347], ["O", 0.8161, 0.298, 0.7608]]}, "definitions": "The barrier for holes is the channel's valence edge less the insulator's, and that for electrons is the insulator's conduction edge less the channel's. By our own rule, the glass's valence edge passes over one filled level for every 20 anions, which in oxides usually puts it 0.2 to 0.7 eV under the highest, and with nitrogen can put it further. Its conduction edge passes over up to as many empty levels that are spread over fewer than ten atoms.", "run_times": ["r²SCAN and HSE06 on the channel's crystal (4 atoms): 11 s on 16 vCPUs (Intel Xeon).", "melt, quench and vibrations of the glass with PET-MAD, 6 runs (120 atoms): 2,593 to 2,874 s each on 4 vCPUs (AMD EPYC).", "r²SCAN relaxation of the glass in the DFT code, 6 runs (120 atoms): 208 to 909 s each on 16 vCPUs (AMD EPYC, Intel Xeon).", "levels of the glass in the DFT code, once with HSE06 and twice with dielectric-dependent PBE0, 6 runs (120 atoms): 415 to 1,217 s each on 16 vCPUs (AMD EPYC, Intel Xeon).", "melt and quench of the insulator on the channel with PET-MAD, 10 runs (302 atoms): 1,265 to 1,930 s each on 16 vCPUs (AMD EPYC).", "r²SCAN relaxation of the stack in the DFT code, 10 runs (392 atoms): 365 to 1,472 s each on 16 vCPUs (AMD EPYC, Intel Xeon)."]}